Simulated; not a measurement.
{"formula": "CsRbCuP", "space_group": "P2_1/m", "property": "relaxed structure and formation energy", "method": {"name": "r²SCAN+rVV10", "program": "dft"}, "notes": ["The hull is built from a list of measured and predicted phases of these elements, in the same method. Most of those were relaxed by a learned potential and then loosely by DFT, which in a few left the potential's cell as it was.", "In our tests the cohesive energies of 22 transition metals missed by 0.4 eV per atom on average, and a compound carries its elements' errors in proportion.", "The formation energy is relative to bcc Cs, bcc Rb, fcc Cu and black P (measured enthalpies usually start from red P or else from white P, which lies higher).", "Our list of phases has no other structure of this formula, so none was compared."], "caution": "Some of these results are doubtful; see the notes after them.", "structure": {"cell": {"a": 6.117, "b": 6.031, "c": 6.98, "beta": 110.74}, "sites": [["Cs", "2e", 0.443, 0.25, 0.8267], ["Rb", "2e", 0.7921, 0.25, 0.5091], ["Cu", "2a", 0, 0, 0], ["P", "2e", 0.1796, 0.25, 0.2371]], "relaxed_in": "r²SCAN+rVV10", "before_relaxation": {"source": "a calculated one from the Open Quantum Materials Database", "space_group": "P2_1/m", "cell": {"a": 6.512, "b": 6.131, "c": 6.573, "beta": 108.97}, "sites": [["Cs", "2e", 0.4749, 0.25, 0.8137], ["Rb", "2e", 0.817, 0.25, 0.48], ["Cu", "2a", 0, 0, 0], ["P", "2e", 0.2093, 0.25, 0.2246]]}}, "values": {"formation_energy_eV_per_atom": -0.412, "energy_above_hull_meV_per_atom": 0, "cohesive_energy_eV_per_atom": 2.73, "band_gap_eV": 0.94, "gap_is_direct": false, "least_direct_gap_eV": 1.06, "density_g_per_cm3": 4.32, "volume_Å3_per_atom": 30.1, "magnetic_order": "none", "dimensions_of_bonding": 3, "is_polar": false, "nearest_neighbours_Å": {"Cu–P": 2.22, "Rb–P": 3.47, "Cs–Cu": 3.52}, "neighbours": {"Cs": "4 Cu (2 at 3.52 and 2 at 3.66 Å), 5 Rb (4 at 3.58 to 3.81 and 1 at 4.48 Å), 4 P (1 at 3.75, 1 at 3.85 and 2 at 3.92 Å) and 2 Cs at 3.77 Å [1 more P at 4.40 Å]", "Rb": "4 P (2 at 3.47, 1 at 3.52 and 1 at 3.55 Å), 4 Cu (2 at 3.54 and 2 at 4.44 Å), 5 Cs (4 at 3.58 to 3.81 and 1 at 4.48 Å) and 2 Rb at 3.98 Å", "Cu": "2 P at 2.22 Å (180° apart), 2 Cu at 3.02 Å, 4 Cs (2 at 3.52 and 2 at 3.66 Å) and 2 Rb at 3.54 Å", "P": "2 Cu at 2.22 Å (86° apart), 4 Rb (2 at 3.47, 1 at 3.52 and 1 at 3.55 Å) and 4 Cs (1 at 3.75, 1 at 3.85 and 2 at 3.92 Å)"}, "lowest_mixture_of_other_formulas": [{"formula": "Cs2CuP", "space_group": "Cmcm", "share_of_atoms": 0.5, "formation_energy_eV_per_atom": -0.424, "structure_is_by_analogy": true}, {"formula": "Rb2CuP", "space_group": "Cmcm", "share_of_atoms": 0.5, "formation_energy_eV_per_atom": -0.396, "structure_is_by_analogy": true}], "energy_above_that_mixture_meV_per_atom": -2}, "notes_on_the_results": {"notes": ["DFT reaches this structure both by itself and after a learned potential has taken the relaxation's first steps. No distortion of lower symmetry was looked for, except any that an order of spins or orbitals brings, so the crystal may be unstable against one.", "No moments survive from a start with parallel spins.", "The band gap is indirect, from Γ to the zone-boundary point k = (0, 0, 0.5). The least direct gap lies at the zone-boundary point k = (0, 0, 0.5). Here k is in the reciprocal axes of the conventional cell.", "At its size, the gap in r²SCAN+rVV10 is typically 20 to 40% too narrow, by our tests, and can be under half the real one."], "on_the_method": {"known_error": "On compounds with a large volume per atom in our tests, it missed measured formation enthalpies by 0.06 eV per atom and volumes by 1.7% on average. Its competing phases and elements may have used any of our builds. Put on one zero, their energies agreed within 0.13 meV per atom in nine of ten, but about one magnetic run in fifty ended in another state."}}, "run_times": {"relaxation_and_ground_state": ["The learned potential PET-MAD, first guess at the structure, which DFT may not use (8 atoms): 12 s on 4 vCPUs (Intel Xeon).", "r²SCAN+rVV10 single point, 4 runs (8 atoms): from 9 s (36 k-points, spin-polarised) to 27 s (192 k-points) on 4 vCPUs, summing to 82 s.", "r²SCAN+rVV10 relaxation, 3 runs (8 atoms): from 10 s (40 k-points, 2 steps) to 24 s (36 k-points, 6 steps) on 4 vCPUs, summing to 47 s.", "r²SCAN+rVV10 single point with band energies (8 atoms, 40 k-points, bands at 114 k-points): 8 s on 16 vCPUs (AMD EPYC).", "r²SCAN+rVV10 single point with band energies (8 atoms, 40 k-points, bands at 21 k-points): 14 s on 4 vCPUs (Intel Xeon).", "Together these used 12 vCPU-minutes."]}}